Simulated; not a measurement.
{"formula": "Rb3K3NiBr8", "space_group": "R-3m", "property": "magnetic ground state among collinear orders", "method": {"name": "r²SCAN+U+rVV10 (U = 2.4 eV on Ni)", "program": "dft", "known_error": "On oxides and halides with a U in our tests, it told rightly whether a magnet has a net moment or is an antiferromagnet in 158 of 184, missed measured ordered moments by 0.3 μB on average, and gave an order to 10 of 11 that really have none. Its competing phases and elements may have used any of our builds. Put on one zero, their energies agreed within 0.13 meV per atom in nine of ten, but about one magnetic run in fifty ended in another state."}, "notes": ["The moments are spins alone, and a site's is that within a sphere whose radius is about 0.4 of its atom's shortest bond.", "A label such as Br2 counts that element's sites, in the structure's order.", "In our tests on five chlorides and bromides, the gap in r²SCAN with a U was up to 1.5 eV too narrow."], "caution": "Some of these results are doubtful; see the notes after them.", "values": {"magnetic_order": "ferromagnetic", "kind_of_order_is_decided_in_this_method": false, "net_moment_μB_per_formula_unit": 2.0, "magnetisation_T": 0.041, "site_moments_μB": {"Ni": 1.68, "Br2": 0.04}, "list_of_orders": [{"order": "spins opposed in 2/3 of the Ni–Ni pairs at 9.17 Å and 2/3 at 9.39 Å", "energy_meV_per_magnetic_atom": -0.2}, {"order": "spins opposed in 2/3 of the Ni–Ni pairs at 9.17 Å and 1/3 at 9.39 Å", "energy_meV_per_magnetic_atom": -0.2}, {"order": "spins opposed in none of the Ni–Ni pairs at 9.17 Å and all at 9.39 Å", "energy_meV_per_magnetic_atom": -0.1}, {"order": "parallel spins", "energy_meV_per_magnetic_atom": 0}]}, "structure": {"cell": {"a": 9.168, "c": 23.281}, "sites": [["Rb", "9d", 0.5, 0, 0.5], ["K", "9e", 0.5, 0, 0], ["Ni", "3a", 0, 0, 0], ["Br", "6c", 0, 0, 0.2547], ["Br", "18h", 0.136, 0.864, 0.0647]], "relaxed_in": "r²SCAN+U+rVV10 (U = 2.4 eV on Ni)", "starting_structure": "a calculated one from the Alexandria database"}, "ground_state": {"method": "r²SCAN+U+rVV10", "program": "dft", "energy_above_hull_meV_per_atom": 52}, "notes_on_the_results": {"notes": ["By their coarse meshes of k-points, the list's energies can be several meV off.", "The magnetic order is undecided, since the lowest states are too close to rank with confidence. One of them has opposed spins and no net moment, and the values are for another. The spins lie 9.2 Å or more apart and hardly couple, so they would be paramagnetic at all but the lowest temperatures.", "No state is clearly lower than this one, of those found from five collinear starts. The list's distances and energies, per Ni, are from rougher runs with fewer k-points, on the structure relaxed from parallel spins. With the full k-points, and relaxed only where that promised a gain, the best other state lies 0.2 meV per Ni lower. That is so slight that parallel spins are shown by convention. In the rougher runs, an opposed order at −0.2 meV per Ni has a gap in r²SCAN+U+rVV10 that is 0.06 eV wider than parallel spins'. The list leaves out the state without moments, which lies at +2277."]}}